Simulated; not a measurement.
{"formula": "Cs2TlGaCl6", "space_group": "Fm-3m", "property": "band gap", "method": {"name": "HSE06, without phonons or spin–orbit coupling, but for the values that name the coupling", "program": "dft", "known_error": "In our tests on 31 oxides and halides of Zn, Cd, Ga, In, Ge, Sn or Sb, HSE06's gap was nearly always narrower than the measured one, by 0.55 eV on average."}, "notes": ["HSE06's band edges were sought on its k-mesh, at points where the ground state's bands lie at or near their edges, and where its own levels pointed to a narrower gap. So a place that symmetry doesn't fix is usually taken from those bands, and is only rough.", "The change that spin–orbit coupling makes to the gap is from HSE06 made self-consistent with it.", "In our tests on five halides of Tl or Pb, HSE06's gap with the coupling was 0.4 to 1.0 eV narrower than the measured one.", "Coordinates of k are in the reciprocal axes of the conventional cell."], "structure": {"cell": {"a": 10.703}, "sites": [["Cs", "8c", 0.25, 0.25, 0.25], ["Tl", "4a", 0, 0, 0], ["Ga", "4b", 0.5, 0.5, 0.5], ["Cl", "24e", 0.2785, 0, 0]], "relaxed_in": "r²SCAN+rVV10", "starting_structure": "a calculated one from the Open Quantum Materials Database"}, "values": {"band_gap_eV": 3.23, "gap_type": "indirect", "valence_top_at": "X", "conduction_bottom_at": "L", "least_direct_gap_eV": 3.97, "least_direct_gap_at": "near k = (0.71, 0.54, 0.25)", "band_gap_with_spin_orbit_eV": 3.14, "least_direct_gap_with_spin_orbit_eV": 3.88}, "ground_state": {"method": "r²SCAN+rVV10", "program": "dft", "energy_above_hull_meV_per_atom": 31, "band_gap_eV": 2.72, "band_gap_with_spin_orbit_eV": 2.63, "magnetic_order": "none"}, "run_times": {"this_property": ["HSE06 single point with band energies, 2 runs (10 atoms): 4 s (16 k-points, bands at 2 k-points) and 6 s (3×3×3 k-mesh, bands at 4 k-points) on 16 vCPUs (AMD EPYC).", "HSE06+SOC single point with band energies (10 atoms, 16 k-points, bands at 2 k-points): 26 s on 16 vCPUs (AMD EPYC).", "Together these used 9.6 vCPU-minutes."]}}